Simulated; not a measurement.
{"formula": "Cs3Dy2ScTe6", "space_group": "C2/m", "property": "effective masses", "method": {"name": "r²SCAN+rVV10 without spin–orbit coupling or phonons, as the bare bands' conductivity masses, averaged over each edge's carriers at 300 K", "program": "Our DFT code and BoltzTraP2 26.3.1", "known_error": "We have no test with 4f electrons in the core, and in our tests against HSE06 with spin–orbit coupling, r²SCAN's mean masses were 8% off for the electrons of 12 semiconductors and 13% off for the holes of nine, which were mostly too light."}, "notes": ["A carrier's mass is the harmonic mean over directions.", "The distance to the next band is the least at one k-point, among the states within 0.1 eV of the edge.", "Spin–orbit coupling on its heavy atoms can change the masses markedly.", "Real 4f levels, which are left out, can lie within the gap, and then take the place of a band edge.", "Coordinates of k are in the reciprocal axes of the conventional cell.", "The remaining notes are on the crystal's structure and ground state.", "Dy is calculated as trivalent, with its 4f electrons held in the core, so their moment and levels are left out. Its PAW file is pslibrary's, regenerated with an added f projector that was set by agreement with VASP.", "The gap in r²SCAN+rVV10 is typically 20 to 30% too narrow, by our tests.", "With spin–orbit coupling a gap in r²SCAN+rVV10 is usually too narrow, so it needn't be nearer the real one than the gap without.", "The ground state's values with spin–orbit coupling are our DFT code's without it, plus the changes that VASP finds in r²SCAN, since our DFT code can't add it with our PAW files that hold 4f electrons in the core."], "caution": "The crystal's structure or ground state is in some doubt; see the notes after the results.", "structure": {"cell": {"a": 7.679, "b": 13.299, "c": 9.196, "beta": 106.17}, "sites": [["Cs", "2a", 0, 0, 0], ["Cs", "4g", 0, 0.3291, 0], ["Dy", "4h", 0, 0.1662, 0.5], ["Sc", "2d", 0, 0.5, 0.5], ["Te", "4i", 0.2405, 0, 0.6895], ["Te", "8j", 0.2237, 0.3386, 0.6874]], "relaxed_in": "r²SCAN+rVV10", "starting_structure": "a calculated one from the Alexandria database"}, "values": {"electron_mass_mₑ": 0.52, "electron_masses_by_direction_mₑ": {"along a": 0.46, "along b": 0.47, "normal to the ab plane": 0.7}, "electron_density_of_states_mass_mₑ": 1.3, "effective_density_of_conduction_states_at_300_K_per_cm3": 3.9e+19, "conduction_bottom_at": "zone-boundary point k = (0.5, 0.5, −0.5)", "distance_to_the_next_conduction_band_eV": 0.2, "hole_mass_mₑ": 0.51, "hole_masses_by_direction_mₑ": {"along a": 0.36, "along b": 0.36, "normal to the ab plane": 2.9}, "hole_density_of_states_mass_mₑ": 1.0, "effective_density_of_valence_states_at_300_K_per_cm3": 2.5e+19, "valence_top_at": "Γ", "distance_to_the_next_valence_band_eV": 0.0}, "ground_state": {"method": "r²SCAN+rVV10", "program": "our DFT code", "energy_above_hull_meV_per_atom": 6, "magnetic_order_without_4f_moments": "none"}, "notes_on_the_results": {"notes": ["Two bands meet at the valence top, to within 5 meV.", "The remaining notes are on the crystal's structure and ground state.", "The ground state's band edges weren't searched for again with spin–orbit coupling, so its gap with that may be too wide."]}, "run_times": {"this_property": ["Our DFT code, r²SCAN+rVV10 single point with band energies, 6 runs (12 atoms, 3×3×3 k-mesh): from 17 s (bands at 42 k-points) to 47 s (bands at 320 k-points) on 16 vCPUs, summing to 3.0 min.", "BoltzTraP2, band interpolation and Boltzmann transport (12 atoms, 6 bands, 790 irreducible k-points): 29 s on 4 vCPUs (Intel Xeon).", "Together these used 50 vCPU-minutes."]}}